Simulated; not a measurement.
{"formula": "Rb4La3NpSe8", "space_group": "R-3m", "property": "Bader charges", "method": {"name": "r²SCAN+rVV10, with Bader's analysis of the density", "program": "our DFT code", "known_error": "In our tests on over 100 crystals, our DFT code's and VASP's mean charges of an element differed by 0.01 e in the median, and by about 0.3 e at most, in perchlorates, where our DFT code's match a calculation with all the electrons."}, "notes": ["A Bader charge is not an oxidation state: in a salt it's usually smaller, and in an alloy it also counts how the atoms share the space.", "Our own script averages the atoms' charges, and gives any maximum of the density on a bond between two like atoms of a non-metal or metalloid to those atoms.", "The values leave out spin–orbit coupling.", "The remaining notes are on the crystal's structure and ground state.", "A partly filled 5f shell has several states in r²SCAN, and a calculation can end in one that is up to 0.1 eV per atom above the lowest, with another gap and another ranking of the magnetic orders.", "The ground state's moments on neptunium are the spins alone, without the orbital moments that spin–orbit coupling brings. The real moments on neptunium, and their order, may be quite different, or they may vanish.", "r²SCAN puts the filled 5f levels of neptunium too high and the empty ones too low, so the real gap may be much wider than r²SCAN's.", "With spin–orbit coupling a gap in r²SCAN+rVV10 is usually too narrow, so it needn't be nearer the real one than the gap without.", "r²SCAN+rVV10 can choose the wrong magnetic order, or give one to a crystal that really has none."], "caution": "The crystal's structure or ground state is in some doubt; see the notes after the results.", "values": {"mean_charges_e": {"Rb": 0.79, "La": 1.85, "Np": 1.82, "Se": -1.32}, "mean_basin_volumes_Å3": {"Rb": 29.0, "La": 22.4, "Np": 22.9, "Se": 40.7}}, "structure": {"cell": {"a": 8.83, "c": 23.628}, "sites": [["Rb", "3a", 0, 0, 0], ["Rb", "9e", 0.5, 0, 0], ["La", "9d", 0.5, 0, 0.5], ["Np", "3b", 0, 0, 0.5], ["Se", "6c", 0, 0, 0.2353], ["Se", "18h", 0.1643, 0.8357, 0.5677]], "relaxed_in": "r²SCAN+rVV10", "starting_structure": "a calculated one from the Alexandria database"}, "ground_state": {"method": "r²SCAN+rVV10", "program": "our DFT code", "energy_above_hull_meV_per_atom": 1, "magnetic_order": "ferromagnetic", "kind_of_order_is_decided_in_this_method": false}, "notes_on_the_results": {"notes": ["The remaining notes are on the crystal's structure and ground state.", "The magnetic order is undecided, since the lowest states are too close to rank with confidence.", "The gap depends on the order: in r²SCAN+rVV10 and on the same k-points, another state, with opposed spins and no net moment, has a gap that is 0.09 eV wider."]}, "run_times": {"this_property": ["Our DFT code, r²SCAN+rVV10 single point with Bader charges (16 atoms, 256 k-points, spin-polarised): 1.8 min on 16 vCPUs (Intel Xeon)."]}}